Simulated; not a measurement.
{"formula": "K3SmTm2S6", "space_group": "C2/m", "property": "refractive index and optical absorption", "method": {"name": "r²SCAN+rVV10 by independent particles, moved to HSE06's gap, without excitons, local fields, phonons or spin–orbit coupling", "program": "our DFT code", "known_error": "We have no test with 4f electrons held in the core, and in our tests on 54 other crystals with direct gaps over 1.2 eV, it missed the refractive index measured below the gap by 3% on average."}, "notes": ["The 4f electrons of Sm and Tm are held in the core, so every transition from or to them is missing, and the real crystal can absorb light below these onsets.", "The onsets share the error of HSE06's gap. In our tests on six semiconductors with 4f electrons in the core, HSE06's gap was narrower than the measured one, mostly an edge of absorption, by 0.35 eV on average and by up to 0.6.", "Coordinates of k are in the reciprocal axes of the conventional cell.", "The remaining notes are on the crystal's structure and ground state.", "Sm and Tm are calculated as trivalent, with their 4f electrons held in the core, so those moments and levels are left out. Their PAW files are pslibrary's, regenerated with an added f projector that was set by agreement with VASP.", "Sm's empty 4f level may really lie below the conduction band, and narrow the gap. Tm's empty 4f level may really lie below the conduction band, and narrow the gap.", "The gap in r²SCAN+rVV10 is usually too narrow, unless a real 4f level lies inside it."], "structure": {"cell": {"a": 6.945, "b": 12.028, "c": 7.627, "beta": 107.69}, "sites": [["K", "2a", 0, 0, 0], ["K", "4g", 0, 0.3349, 0], ["Sm", "2d", 0, 0.5, 0.5], ["Tm", "4h", 0, 0.1669, 0.5], ["S", "4i", 0.2256, 0, 0.7033], ["S", "8j", 0.2391, 0.3289, 0.7038]], "relaxed_in": "r²SCAN+rVV10", "starting_structure": "a calculated one from the Alexandria database"}, "values": {"refractive_index_at_long_wavelengths": 2.16, "electronic_permittivity": 4.65, "refractive_index_at_589_nm": 2.25, "refractive_index_at_589_nm_by_polarisation": {"perpendicular to the ab plane": 2.17, "along b": 2.3, "along a": 2.3}, "birefringence_at_long_wavelengths": 0.103, "birefringence_at_589_nm": 0.13, "abbe_number": 16, "onset_of_direct_absorption_at_1_per_μm_eV": 3.91, "onset_above_band_gap_eV": 0.69, "onset_of_direct_absorption_at_10_per_μm_eV": 4.02, "direct_absorption_at_589_nm_per_μm": 0, "efficiency_of_an_ideal_solar_cell_0.5_μm_thick_by_direct_absorption_percent": 0.1}, "ground_state": {"method": "r²SCAN+rVV10", "program": "our DFT code", "energy_above_hull_meV_per_atom": 4, "magnetic_order_without_4f_moments": "none"}, "notes_on_the_results": {"notes": ["Every transition is moved up by 0.62 eV, which makes the least direct gap 3.65 eV, as in HSE06. The band gap in HSE06 is 3.22 eV, and without phonons nothing is absorbed between the two.", "The transition across r²SCAN+rVV10's least direct gap, at a point near k = (0, 0.89, 0), is forbidden or nearly so: its Kane energy 2|p|²/m is under 0.01 eV. The first transition at that point whose mean Kane energy is 1 eV or more lies 0.38 eV higher.", "The polarisations' onsets lie close together: their spread, from where one reaches 1 per μm to where all do, is 0.06 eV.", "Up to 11 eV, the mean ε₂, smoothed by 0.1 eV, has peaks of 7.4 at 4.7 eV, 7.9 at 7.3 eV and 7.1 at 8.4 eV."]}, "run_times": {"this_property": ["Our DFT code, HSE06 single point with band energies (12 atoms, 36 k-points, bands at 4 k-points): 4.0 min on 16 vCPUs (Intel Xeon).", "Our DFT code, r²SCAN+rVV10 single point with independent-particle optics (12 atoms, 63 k-points, 119 bands, k·p interpolation between the k-points): 2.2 min on 4 vCPUs (Intel Xeon).", "Our DFT code, r²SCAN+rVV10 single point with independent-particle optics (12 atoms, 63 k-points, 1 k-point for the optics, 40 empty bands): 53 s on 4 vCPUs (Intel Xeon).", "Together these used 77 vCPU-minutes."]}}